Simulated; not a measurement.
{"material": "amorphous La₄₁Hf₂₄Nb₁₈Ti₁₇ oxide", "family": "optical oxide films and glasses", "design": {"base": "La", "second": "Hf", "second_percent": 24, "third": "Ti", "third_percent": 17, "fourth": "Nb", "fourth_percent": 18}, "nominal_atomic_percent": {"Hf": 8.32, "La": 14.21, "Nb": 6.24, "O": 65.34, "Ti": 5.89}, "method": "The learned potential PET-MAD-S 1.6 cooled 6 melts of about 100 atoms (starting temperature 3700 to 4400 K) at 91 to 250 K/ps, with its pressure corrected to DFT's, to 45% of their starting temperature, and then to 300 K in a few ps. r²SCAN+rVV10 then relaxed each glass's atoms and volume at 0 K. Springs kept the hot anions from pairing. So fast a quench leaves more disorder than a real glass has, and the composition may really crystallise or unmix. VASP then calculated the cells in r²SCAN+rVV10 at one k-point, without spin. A cell counts as relaxed if no force is over 0.15 eV/Å. A learned potential proposes how the ions follow a strain or a field, and directions in which it slides are pinned. That can leave one cell's modulus a fifth too high. The moduli are Voigt's averages, an upper bound. Neighbours are counted within 1.32 times the cation's usual distance to its three nearest anions, and their means are over the cations. The mean bond length averages each kind of bond's median. The formation energy is from the elements' crystals and molecules, whose runs had their own cutoff and k-meshes, with no correction. The electrons' responses are plain r²SCAN's. The spectrum is of independent electrons on a finer mesh, with the empty bands raised by HSE06's shift. Tauc's line is fitted where α is 30,000 to 200,000 per cm, and no gap is given where it ends well below the cells' lowest transitions. The index is at 633 nm, from ε∞ in a finite field, with that spectrum's dispersion.", "check_against_measurements": {"summary": "Against measurements on dense films and bulk glasses of oxides and oxynitrides, this method's mean error, and its root-mean-square error in a change, were: density 1% low and 5% (45 cases); Young's modulus 18% low and 21% (29 cases); index 1% high and 3% (34 cases); dielectric constant κ 3% low and 37% (76 cases); Tauc gap 13% low and 23% (31 cases, and 1 with no value). Over amorphous materials of all sorts, they were 1% high and 2% for 50 bond lengths, and 1% high and 13% for 53 coordination numbers. No formation energy or thermal conductivity was compared.", "properties": {"density": {"bar": "met", "least_change_taken_as_resolved": "12%"}, "Young's modulus": {"bar": "missed, with an error in a change of 21% (23% among films), against a bar of 11% and 64% for predicting no change", "least_change_taken_as_resolved": "26%"}, "refractive index": {"bar": "missed, with an error in a change of 4.1% among films, against a bar of 3.5% and 19% for predicting no change", "least_change_taken_as_resolved": "7%"}, "dielectric constant κ": {"bar": "missed, with an error in a change of 37% (45% among films), against a bar of 15% and 90% for predicting no change", "least_change_taken_as_resolved": "57%"}, "Tauc gap": {"bar": "missed, with an error in a change of 23%, against a bar of 9% and 39% for predicting no change", "least_change_taken_as_resolved": "26%"}, "mean bond length": {"bar": "missed, with an error in a change of 2.7% among films, against a bar of 2% and 22% for predicting no change", "least_change_taken_as_resolved": "4%"}, "mean coordination number": {"bar": "missed, with an error in a change of 13% (15% among films), against a bar of 10% and 69% for predicting no change", "least_change_taken_as_resolved": "17%"}}}, "known_limit": "In the comparison with measurements, five of nine films with much La or Zr had a calculated κ of 1.6 to 1.8 times the measured one, though two of LaLuO₃ had a third too little. So a rise in κ that comes from adding either may not be real.", "density_g_per_cm3": {"mean": 6.338, "standard_error": 0.058, "cells": 6}, "youngs_modulus_gpa": {"mean": 96.026, "standard_error": 8.046, "cells": 6}, "refractive_index": {"mean": 2.128, "standard_error": 0.011, "cells": 4}, "static_dielectric_constant": {"mean": 24.145, "standard_error": 1.18, "cells": 4}, "tauc_gap_ev": {"mean": 4.512, "standard_error": 0.032, "cells": 4}, "mean_coordination": {"mean": 6.415, "standard_error": 0.097, "cells": 6}, "mean_bond_length_angstrom": {"mean": 2.25, "standard_error": 0.006, "cells": 6}, "formation_energy_ev_per_atom": {"mean": -3.548, "standard_error": 0.004, "cells": 6}, "reuss_lower_bound_on_youngs_modulus_gpa": 80.854, "neighbours": {"Hf": {"O": {"number": 6.06, "median_distance_angstrom": 2.085}}, "La": {"O": {"number": 7.553, "median_distance_angstrom": 2.519}}, "Nb": {"O": {"number": 5.514, "median_distance_angstrom": 1.96}}, "O": {"Hf": {"number": 0.777, "median_distance_angstrom": 2.085}, "La": {"number": 1.646, "median_distance_angstrom": 2.519}, "Nb": {"number": 0.523, "median_distance_angstrom": 1.96}, "Ti": {"number": 0.459, "median_distance_angstrom": 1.896}}, "Ti": {"O": {"number": 5.114, "median_distance_angstrom": 1.896}}}, "spectrum": {"note": "Near and below the gap it includes the defect states that so fast a quench leaves.", "photon_energy_ev": [3.5, 4.0, 4.5, 5.0, 5.5, 6.0, 6.5, 7.0, 7.5], "epsilon_2": [0.0, 0.0, 0.027, 0.477, 1.731, 2.964, 3.788, 4.38, 4.929]}, "notes_on_the_results": {"remarks": ["1 of the 6 melts showed Bragg peaks at first, and ended amorphous only when cooled again, faster.", "HSE06's highest filled and lowest empty levels at Γ, which may be a defect's, lie 4.42, 4.33, 4.25, 4.59 eV apart in the cells. It puts the six levels on each side of the gap 1.15 eV further apart, on average, than r²SCAN does.", "Tauc's line is fitted to the cells' mean r²SCAN spectrum of independent electrons, raised by that much, where α is 30,000 to 200,000 cm⁻¹. α first reaches 10,000 cm⁻¹ at 4.70 eV and 100,000 cm⁻¹ at 5.25 eV.", "The cells' own indices are 2.131, 2.115, 2.156, 2.108, and those cells' mean density is 6.352 g/cm³."]}, "run_times": ["melt and quench on the learned potential PET-MAD-S 1.6 (with VASP's single points, to correct its pressure), 6 runs (98 to 101 atoms): 5,557 to 30,570 s each on 4 vCPUs (AMD EPYC, Intel Xeon).", "r²SCAN+rVV10 relaxation in VASP, 6 runs (98 to 101 atoms): 665 to 4,381 s each on 16 vCPUs (AMD EPYC, Intel Xeon).", "r²SCAN response to a field in VASP, 4 runs (98 to 101 atoms): 2,426 to 5,354 s each on 16 vCPUs (AMD EPYC, Intel Xeon).", "r²SCAN+rVV10 force constants in VASP, 4 runs (98 to 101 atoms): 908 to 4,085 s each on 16 vCPUs (AMD EPYC, Intel Xeon).", "r²SCAN+rVV10 elastic constants in VASP, 6 runs (98 to 101 atoms): 1,183 to 3,007 s each on 16 vCPUs (AMD EPYC, Intel Xeon).", "HSE06 levels in VASP, 4 runs (98 to 101 atoms): 522 to 757 s each on 16 vCPUs (AMD EPYC, Intel Xeon).", "r²SCAN optical spectrum in VASP, 4 runs (98 to 101 atoms): 1,148 to 2,100 s each on 16 vCPUs (AMD EPYC)."]}